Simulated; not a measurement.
{"film": "amorphous Al–Sn–Zn oxide (Al:Sn:Zn = 1:2:4)", "defect": "one added H", "series": "Added H atoms in amorphous Al–Sn–Zn oxide (Al:Sn:Zn = 1:2:4), from site to site", "method": "Plane-wave PAW DFT in our DFT code, at the one k-point (¼, ¼, ¼) and at the film's own fixed lattice. r²SCAN found the structures, with the middle of a smooth cutoff at 330 eV in the searches and then at 540 eV. HSE06, DD-PBE0 and HISS are single points at those structures, at 510 eV. DD-PBE0 has 1/ε∞ = 0.287 of exact exchange, by the film's calculated ε∞, and HISS is a double range-separated hybrid. An even number of electrons was relaxed without spin, and then tested for a lower magnetic state in r²SCAN, but in the hybrids only at saddles with a narrow gap. \"HSE06, relaxed\" is no single point, but has each structure converged again in HSE06. At each charge DFT relaxed starting structures about the site, and for a full shell that stayed there a learned potential proposed more. The lowest form at the site was taken, which needn't be the lowest in the cell. Where hops were searched, it then settled, step by step, into any lower minimum that it reaches with its electrons kept, either over less than 0.2 eV or, if that minimum is no hop away, by a way no higher than its lowest hop. Values are for the settled form unless they say otherwise. H was searched throughout one sphere, of radius 3.5 Å about an O, so its forms lie at different places. At +1 it's a hydroxyl. At −1 it was searched as H⁻ on metal, and separately as a hydroxyl beside two electrons that metals trap within 4.2 Å of the H, and a level takes the lower of those in each method unless it says otherwise. That second search mostly began by drawing two metals together as the O between them made way, or by making room for a lone pair on any Sn, Sb or Ge. It had no learned potential, hops or settling, so how fast its form arises is unknown, and charge 0 wasn't started from it. A formation energy has the Fermi level at the conduction edge, counts O from ½O₂ and H from ½H₂ at rest, and has Kumagai and Oba's correction for a charge's images. A level (q/q′) is the Fermi level at which those charges tie. Levels are counted from the same method's conduction edge in the perfect cell, with its atoms at rest, so a negative one is in the gap and a positive one in the band. That edge is at Γ, from a 2×2×2 mesh. Electrons that spread over more than a quarter of the atoms are the band's, and give no value. Atoms' shares and charges, lengths and harmonic wavenumbers are r²SCAN's. A free energy adds the ideal gas and three modes for each atom that comes or goes, and no other change in the film's vibrations or edges. To see whether the glass itself had relaxed, each full shell's form was undone, with any missing O put back in the best of up to 25 holes. A form one hop away wasn't, and may include such a gain. It's the end of one of the lowest few hops, and others may end lower. A metal counts as bonded to O and to H within 2.35 and 2.2 Å for Al, 2.6 and 2.35 Å for Sn and 2.5 and 2.25 Å for Zn. A bond to O is broken or made if it passes that by 0.15 Å on both sides. Coordinates are in Å from the O, the vacant site, the H or the middle of two H.", "film's_making": "The film is modelled by 6 cubic and periodic cells of 165 atoms, with no surface and no hydrogen of their own. They're fully oxidised (Al at +3, Sn at +4, Zn at +2), so no cation dopes them, and they have no carriers. A learned potential cooled each from a melt, at 30 K/ps from 1,900 to 700 K, at no pressure. Its cations began mixed at random, and cells so small can't show whether they would separate. r²SCAN relaxed the cells to zero pressure, though a cube keeps a shear stress, mostly of 1 to 2 GPa, and aged them: it put a vacancy (neutral, and +2) or a proton at each O, or a hydride beside each metal atom, relaxed, undid that and relaxed again, and kept forms that were over 0.04 eV lower with no O–O or metal–metal bond. A wider search can still find lower ones. A sputtered or ALD film isn't made so, and its structure may differ.", "known_errors": "A random sample of defects was repeated, across some tens of amorphous oxides of In or Sn with various other cations. At the same structures, 34 r²SCAN levels differed in VASP by 0.03 eV, and 70 formation energies by 0.05 (root mean squares; 2 and 4% of the gap). From each method's conduction edge, 136 levels lay on average 0.53 eV higher in r²SCAN than in the RPA with G₀W₀'s edge, and 0.38 higher in HSE06 (20 and 14% of G₀W₀'s gap). DD-PBE0's and HISS's differed from the RPA's by 2 and 4% of it (root mean squares), though their gaps are 19 and 23% wider. None of those was a one-electron level, or that of a hydroxyl's own search. At 16 sites in ten oxides with other cations than In, Ga and Zn, about 50% more starts were added to r²SCAN's search for a hydroxyl at −1. Fourteen kept their energy within 0.05 eV. One came out 0.09 eV higher, and one 0.74 lower, which lowers its level by about a third of r²SCAN's gap. The following tests are of the same methods in amorphous In–Ga–Zn oxides. At 34 sites r²SCAN's search was repeated with twice the effort and another seed. Of their 60 forms, 49 kept their energy within 0.05 eV. Seven came out lower, by up to 0.4 eV (about 30% of r²SCAN's gap), and four higher, by up to 0.75. Forms in five compositions were relaxed again in cells eight times as large, in r²SCAN at the lower cutoff and with no new search. Some bare vacancies then gave their electrons to the band, and fell by 0.4 to 1.5 eV (30% of r²SCAN's gap or more), so the small cell can hold forms that a film wouldn't. They were all three neutral ones whose filled level lay within 0.3 eV of the conduction edge, three of 13 from there to 0.7, and seven of nine at +1 within 0.6, but none of 13 deeper forms. With electrons kept at the defect, 39 levels moved by 0.05 eV (root mean square; 4% of that gap), and 81 formation energies by 0.06, but 20 others, in which more than five atoms move over 0.5 Å, by 0.18 (15%). Those tests were made before the hydroxyl was searched at −1. With about twice the starts its energy stayed within 0.05 eV at 17 of 24 sites, fell at six, by up to 0.3 eV (about 25% of r²SCAN's gap), and rose at one, by 0.4. A site then also starts from the whole cell's other minima, which lowered about one in eight, by a median of 0.3 eV and up to 1.2. Others may be missed by as much. In cells eight times as large, 20 forms with two electrons trapped beside one H were relaxed again too. Five of the nine whose filled level lay over r²SCAN's conduction edge or within 0.3 eV of it gave them to the band, but none of 11 deeper ones. With their electrons kept, their levels moved by 0.05 eV (root mean square; 3% of r²SCAN's gap). With the hydroxyl, 13 r²SCAN levels differed in VASP by 0.02 eV (2% of the gap), and 11 lay on average 0.57 eV over the RPA's, HSE06's 0.36 over, DD-PBE0's 0.04 under and HISS's 0.06 over (19, 12, 1 and 2% of G₀W₀'s gap). The correction for images puts its whole charge at the H, which by a model of two point charges lowers its level by about 0.02 eV.", "lab_check": "Nothing that this method gives for defects in this film has been checked against measurements. Against six measured amorphous oxides with Sn or Mg, HSE06's gaps were on average 31% too narrow, and HISS's and DD-PBE0's 12 and 15% off (root mean squares). What follows is of the same method in oxides of In, Ga and Zn alone. We found no measured thermodynamic level or formation energy of this defect in an amorphous film, so those and their trends with composition are unchecked. r²SCAN and HSE06 make H a shallow donor in crystalline ZnO, In₂O₃ and β-Ga₂O₃, as H or muonium is observed to be, while DD-PBE0 and HISS put its (+1/−1) level 0.3 eV under β-Ga₂O₃'s conduction edge. In dense amorphous InGaZnO₄ each method makes the lowest H⁺ stabler than the lowest H⁻ up to the conduction edge, in all eight cells, and in HSE06 no neutral atom was stable at any of 58 sites, as measured carriers and muons imply. A hydroxyl beside two trapped electrons, which was searched after that check, is stabler than the cell's lowest H⁺ at the edge in one of them in DD-PBE0 and HISS, and in none in r²SCAN or HSE06. With no bar set, H⁻'s filled level there (at the 50 or so sites where it stood out from the valence band) was on average 27% shallower in HSE06 than a measured state that grows with H but may be OH's, and 3 to 6% deeper in HISS and DD-PBE0. Five of hydrogen's harmonic wavenumbers in crystalline ZnO and In₂O₃ were 5.3% from measured ones in r²SCAN (root mean square, with the stretches' anharmonicity taken out), which just misses our bar of 5%. HSE06's gap of amorphous InGaZnO₄ is 21% under measured ones, and DD-PBE0's and HISS's are 8 to 9% over.", "cell": {"atoms": "Al10 Sn20 Zn40 O95", "side_Å": 12.65, "film's_density_g/cm³": 5.56}, "site": "cell 6, site 154, an O that was chosen at random, apart from its cell's others", "cell's_gap_eV": {"r²SCAN": 1.59, "HSE06": 2.75, "DD-PBE0": 3.82, "HISS": 3.7, "HSE06, relaxed": 2.8}, "calculated_static_permittivity_in_the_correction": 12.4, "charges": [{"charge": "+1", "starting_structures": "59, of which 22 went to another place or bonding", "hydrogen_is": "a hydroxyl", "hydrogen": [{"nearest_O_Å": 1.008, "next_O_Å": 1.57, "between_those_O_Å": 2.58, "nearest_O's_metals": "Zn at 1.98 Å (4 O), Sn at 2.09 Å (6 O), Zn at 2.34 Å (5 O)", "Bader_charge_e": 0.64}], "from_the_chosen_site_Å": 1.53, "film's_change": {"furthest_move": "Zn by 0.81 Å", "move_over_0.5_Å": "1 Zn and 1 O", "bonds_broken": "1 Zn–O", "bonds_made": "1 Zn–O"}, "atoms_within_3.5_Å_xyz": "H 0.00 0.00 0.00; O 0.40 -0.92 0.02; O -0.66 1.43 0.04; Zn 2.33 -0.46 0.10; Sn 0.10 -1.60 1.98; Zn -0.69 -1.49 -1.97; O -0.15 0.49 2.52; O -2.27 -0.62 -1.22; O 2.38 1.05 -1.15; Sn -2.72 1.02 -0.26; Sn -0.84 2.30 1.90; O -1.82 -2.06 1.45; O 2.07 -1.02 2.12; O -0.21 1.60 -2.71; O 1.17 -1.50 -2.75; Sn -0.51 3.06 -1.32; Al -2.76 -2.01 -0.16; O -1.38 -3.02 -0.95", "H's_wavenumbers_cm⁻¹": [2870, 1185, 1085], "formation_energy_eV": {"r²SCAN": -1.02, "HSE06": -0.85, "DD-PBE0": -0.41, "HISS": -0.53, "HSE06, relaxed": -0.82}, "of_which_the_images'_correction_in_r²SCAN_eV": 0.11, "to_add_for_a_free_energy_eV": {"for its H, against 0.05 bar of H₂": {"100 °C": 0.44}}}, {"charge": "0", "searched_without": "any start from the hydroxyl beside trapped electrons, which with one electron may be a form too, and the lowest", "starting_structures": "2, of which 1 gave electrons to the conduction band", "hydrogen_is": "H on metal", "hydrogen": [{"nearest_O_Å": 2.318, "its_metals": "Zn at 1.72 Å (5 O), Sn at 1.95 Å (5 O)", "Bader_charge_e": -0.34}], "from_the_chosen_site_Å": 2.49, "film's_change": {"furthest_move": "O by 1.42 Å", "move_over_0.5_Å": "1 O and 1 Zn", "bonds_broken": "1 Sn–O and 1 Zn–O", "bonds_made": "2 Zn–O"}, "formation_energy_eV": {"r²SCAN": 2.13, "HSE06": 2.65, "DD-PBE0": 2.76, "HISS": 2.98}}, {"charge": "−1", "searched_as": "H⁻ on metal", "starting_structures": "45, of which 14 went to another place or bonding and 7 gave electrons to the conduction band", "hydrogen_is": "H on metal", "hydrogen": [{"nearest_O_Å": 2.31, "its_metals": "Sn at 1.80 Å (5 O), Zn at 2.07 Å (5 O)", "Bader_charge_e": -0.47}], "from_the_chosen_site_Å": 2.64, "film's_change": {"furthest_move": "O by 1.56 Å", "move_over_0.5_Å": "1 O and 1 Zn", "bonds_broken": "1 Sn–O and 1 Zn–O", "bonds_made": "2 Zn–O"}, "atoms_within_3.5_Å_xyz": "H 0.00 0.00 0.00; Sn 0.57 1.63 -0.50; Zn -1.67 -1.00 0.70; O -0.34 -2.25 -0.38; Sn -0.50 -1.18 -2.08; O 0.21 0.71 -2.41; O 1.32 1.68 1.41; O -0.57 -0.91 2.41; Zn 1.05 0.07 2.43; O -1.32 2.33 -0.28; O -2.36 -0.82 -1.42; Zn 1.25 -2.54 0.70; O 2.54 1.08 -1.09; O 2.34 -1.27 1.68; O 1.66 -1.37 -2.56; Zn 3.40 -0.02 0.44", "H's_wavenumbers_cm⁻¹": [1666, 904, 610], "highest_filled_Kohn–Sham_level_with_over_8%_on_H,_where_near_or_over_the_valence_edge_eV": {"HSE06": -2.43, "DD-PBE0": -3.48, "HISS": -3.3, "HSE06, relaxed": -2.48}, "formation_energy_eV": {"r²SCAN": 0.78, "HSE06": 0.59, "DD-PBE0": 0.13, "HISS": 0.23, "HSE06, relaxed": 0.56}, "of_which_the_images'_correction_in_r²SCAN_eV": 0.11, "a_lower_form_one_hop_away": {"hop": "from H on metal to a hydroxyl", "barrier_in_r²SCAN_eV": 0.99, "formation_energy_eV": {"r²SCAN": -0.1, "HSE06": -0.45, "DD-PBE0": -0.93, "HISS": -0.95, "HSE06, relaxed": -0.49}}, "to_add_for_a_free_energy_eV": {"for its H, against 0.05 bar of H₂": {"100 °C": 0.31}}}, {"charge": "−1", "searched_as": "a hydroxyl beside two trapped electrons", "starting_structures": "110, of which 18 went to another place or bonding, 31 gave electrons to the conduction band and 7 trapped their charge elsewhere in the film", "hydrogen_is": "a hydroxyl", "hydrogen": [{"nearest_O_Å": 0.978, "next_O_Å": 1.88, "between_those_O_Å": 2.84, "nearest_O's_metals": "Zn at 1.92 Å (4 O), Zn at 1.94 Å (3 O)", "Bader_charge_e": 0.59}], "trapped_electrons": {"of_the_highest_filled_level": "Sn with 4 O has 29% (and gains 1.02 e), Zn with 3 O has 7% (and gains 0.09 e)", "closest_of_those_metals": "Sn–Zn at 2.78 Å, against 3.23 in the perfect film"}, "from_the_chosen_site_Å": 2.76, "film's_change": {"furthest_move": "O by 1.49 Å", "move_over_0.5_Å": "2 O and 1 Zn", "bonds_broken": "2 Sn–O and 1 Zn–O", "bonds_made": "1 Zn–O"}, "atoms_within_3.5_Å_xyz": "H 0.00 0.00 0.00; O 0.95 -0.04 0.24; O -1.86 0.21 -0.16; Zn 1.12 -1.95 0.15; Zn 1.71 1.30 -0.94; O 0.06 2.43 -0.90; O -0.65 -2.67 -0.07; O -1.41 -0.81 2.36; Sn -2.07 0.98 1.73; Sn -1.81 1.87 -1.48; O -0.29 2.01 2.22; Zn 0.62 -0.59 3.03; Sn 0.49 0.12 -3.14; Al -0.08 3.11 0.75; O 0.83 -2.38 2.18; O -1.57 0.53 -2.97; O -2.06 2.71 0.49; O 2.28 0.25 2.63", "H's_wavenumbers_cm⁻¹": [3480, 1114, 833], "trapped_electrons'_Kohn–Sham_level_eV": {"r²SCAN": -0.6, "HSE06": -1.31, "DD-PBE0": -2.27, "HISS": -1.9, "HSE06, relaxed": -1.34}, "formation_energy_eV": {"r²SCAN": -0.2, "HSE06": -0.54, "DD-PBE0": -1.02, "HISS": -1.01, "HSE06, relaxed": -0.58}, "of_which_the_images'_correction_in_r²SCAN_eV": 0.12, "to_add_for_a_free_energy_eV": {"for its H, against 0.05 bar of H₂": {"100 °C": 0.45}}, "relaxed_at_+1,_in_r²SCAN_at_the_lower_cutoff": {"over_the_form_given_at_+1_eV": 0.95, "film's_furthest_atom_from_its_first_place_Å": 0.74}}], "level_(+1/−1)_from_the_conduction_edge_eV": {"r²SCAN": 0.41, "HSE06": 0.15, "DD-PBE0": -0.3, "HISS": -0.24, "HSE06, relaxed": 0.12}, "that_level_with_each_form_at_−1_eV": {"searched as H⁻ on metal": {"r²SCAN": 0.9, "HSE06": 0.72, "DD-PBE0": 0.27, "HISS": 0.38, "HSE06, relaxed": 0.69}, "searched as a hydroxyl beside two trapped electrons": {"r²SCAN": 0.41, "HSE06": 0.15, "DD-PBE0": -0.3, "HISS": -0.24, "HSE06, relaxed": 0.12}}, "that_level_with_the_lower_forms_one_hop_away_eV": {"r²SCAN": 0.41, "HSE06": 0.15, "DD-PBE0": -0.3, "HISS": -0.24, "HSE06, relaxed": 0.12}, "stable_charge_at_the_conduction_edge,_before_any_hop": {"r²SCAN": "+1", "HSE06": "+1", "DD-PBE0": "−1", "HISS": "−1", "HSE06, relaxed": "+1"}, "those_methods_agree_on_it": false, "notes": ["At charge 0, in relaxed HSE06, the electrons lie in the conduction band, so there is no value.", "At charge 0, the program warns of gap_may_close in relaxed HSE06.", "At charge 0, relaxing in HSE06 led to another structure, with a move of 1.3 Å, so that has no value.", "In the second form at −1, a start whose charge was trapped further off, and so doesn't count as this defect's, lay 0.2 eV lower in the search."], "note_on_the_runs": "A run of rough relaxations has up to four, with the time of all and the steps of the longest.", "run_times": ["rough r²SCAN relaxations of a search, in our DFT code, 62 runs (165 to 166 atoms): 127 to 2,044 s each on 4 vCPUs (AMD EPYC, Intel Xeon).", "relaxations with a learned potential, and not DFT, 2 runs (166 atoms): 5 to 8 s each on one shared H100.", "r²SCAN relaxation and single point, in our DFT code, 8 runs (165 to 166 atoms): 134 to 708 s each on 8 vCPUs (AMD EPYC, Intel Xeon).", "single points in HSE06, DD-PBE0, HISS, with the search for lower states, in our DFT code, 5 runs (165 to 166 atoms): 41 to 241 s each on one H100.", "HSE06 relaxation and single point, in our DFT code, 5 runs (165 to 166 atoms): 20 to 77 s each on one H100.", "r²SCAN force constants by finite differences, in our DFT code, 3 runs (166 atoms): 195 to 1,071 s each on 8 vCPUs (AMD EPYC, Intel Xeon).", "the molecule H₂ in each method, in our DFT code (2 atoms): 43 s on one H200.", "single points in r²SCAN, HSE06, DD-PBE0, HISS, with the search for lower states, in our DFT code (165 atoms): 131 s on one H100.", "single points in HSE06, with the search for lower states, in our DFT code (165 atoms): 37 s on one H100."]}